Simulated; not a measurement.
{"formula": "MgScRhO4", "space_group": "Imma", "property": "effective masses", "method": {"name": "r²SCAN without spin–orbit coupling or phonons, as the bare bands' conductivity masses, averaged over each edge's carriers at 300 K", "program": "The DFT code and BoltzTraP2 26.3.1", "known_error": "We have no test on the edges of a gap that may lie between d levels, whose masses depend strongly on the functional."}, "notes": ["A carrier's mass is the harmonic mean over directions.", "The distance to the next band is the least at one k-point, among the states within 0.1 eV of the edge.", "Coordinates of k are in the reciprocal axes of the conventional cell.", "The remaining notes are on the crystal's structure and ground state.", "In our tests on compounds of Rh, Ir, Pd, Pt or Au with oxygen or a halogen, the gap in r²SCAN was typically 30 to 50% narrower than HSE06's, which may itself be too wide."], "caution": "Some of these results are doubtful; see the notes after them.", "structure": {"cell": {"a": 6.171, "b": 6.168, "c": 8.376}, "sites": [["Mg", "4e", 0, 0.25, 0.6334], ["Sc", "4c", 0.25, 0.25, 0.25], ["Rh", "4a", 0, 0, 0], ["O", "8h", 0, 0.0215, 0.2471], ["O", "8i", 0.2249, 0.25, 0.9969]], "relaxed_in": "r²SCAN", "starting_structure": "a calculated one from the Alexandria database"}, "values": {"electron_mass_mₑ": 0.7, "electron_masses_by_direction_mₑ": {"along c": 0.65, "along a": 0.7, "along b": 0.78}, "electron_density_of_states_mass_mₑ": 0.69, "effective_density_of_conduction_states_at_300_K_per_cm3": 1.4e+19, "conduction_bottom_at": "zone-boundary point k = (0, 0, 1)", "distance_to_the_next_conduction_band_eV": 0.53, "hole_mass_mₑ": 1.9, "hole_masses_by_direction_mₑ": {"along b": 1.5, "along c": 1.9, "along a": 2.6}, "hole_density_of_states_mass_mₑ": 1.8, "effective_density_of_valence_states_at_300_K_per_cm3": 6.3e+19, "valence_top_at": "zone-boundary point k = (0, 0, 1)", "distance_to_the_next_valence_band_eV": 0.17}, "ground_state": {"method": "r²SCAN", "program": "dft", "energy_above_hull_meV_per_atom": 9, "magnetic_order": "none"}, "notes_on_the_results": {"notes": ["The gap of these bands, 1.38 eV, is well under HSE06's with spin–orbit coupling, 2.88, but HSE06 can overstate the gaps of such compounds, so either may be the nearer."]}, "run_times": {"this_property": ["r²SCAN single point with band energies (14 atoms, 4×4×4 k-mesh, bands at 64 k-points): 19 s on 4 vCPUs (AMD EPYC).", "r²SCAN single point with band energies, 4 runs (14 atoms, 4×4×4 k-mesh): from 8 s (bands at 137 k-points) to 11 s (bands at 209 k-points) on 16 vCPUs (AMD EPYC), summing to 36 s.", "BoltzTraP2, band interpolation and Boltzmann transport (14 atoms, 4 bands, 382 irreducible k-points): 6 s on 4 vCPUs (AMD EPYC).", "Together these used 11 vCPU-minutes."]}}